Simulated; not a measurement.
{"formula": "InBi", "space_group": "I4/m", "property": "band gap", "method": {"name": "HSE06, without phonons or spin–orbit coupling", "program": "dft", "known_error": "In our tests HSE06 closed several narrow gaps, of up to 0.3 eV, and an optical one of 0.75 eV. A zero can also be false where the real crystal has a lower symmetry."}, "caution": "The crystal's structure or ground state is in some doubt; see the notes after the results.", "values": {"band_gap_eV": 0.0, "band_gap_with_spin_orbit_eV": null}, "structure": {"cell": {"a": 12.07, "c": 3.26}, "sites": [["In", "8h", 0.1206, 0.3894, 0], ["Bi", "8h", 0.1288, 0.8648, 0]], "relaxed_in": "r²SCAN+rVV10", "starting_structure": "a calculated one from the Alexandria database"}, "ground_state": {"method": "r²SCAN+rVV10", "program": "dft", "energy_above_hull_meV_per_atom": 71, "band_gap_eV": 0.0, "band_gap_with_spin_orbit_eV": 0.0, "magnetic_order": "none"}, "notes_on_the_results": {"notes": ["HSE06 with spin–orbit coupling wasn't run, since so plain a metal would have no gap with it either.", "The remaining notes are on the crystal's structure and ground state.", "The crystal lies 71 meV per atom above another structure of this formula, one from the Materials Project in space group F-43m.", "Another structure of this formula, a measured one (COD 9008957) in space group P4/nmm, lies 58 meV per atom below the crystal."]}, "run_times": {"this_property": ["HSE06 single point with band energies (8 atoms, 81 k-points, bands at 8 k-points): 28 s on 16 vCPUs (AMD EPYC)."]}}